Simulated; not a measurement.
{"formula": "CaPdSeO6", "space_group": "P312", "property": "lattice thermal conductivity", "of": {"temperature_K": 600}, "method": {"name": "the phonons' Boltzmann equation with three-phonon, four-phonon and isotope scattering, and wave-like tunnelling between branches, on forces from r²SCAN", "program": "The DFT code, phono3py 4.13 and FourPhonon 1.3, with our own scripts for the force constants", "known_error": "In our test of r²SCAN near 300 K on 44 crystals that are bonded in three dimensions, it lay typically 13% above single crystals' measured values and 50% above polycrystals', and one in ten was off by a factor of 2."}, "notes": ["The crystal is taken as perfectly ordered, and any mixing of its elements on one kind of site, as in a solid solution, would usually lower the conductivity, and greatly if their masses differ widely.", "The conductivity is a mean over directions, for the perfect lattice as it is at 0 K, whether or not that survives to this temperature.", "The force constants were fitted to the forces in 158 randomly displaced supercells, with Born charges found by perturbation theory with r²SCAN.", "The strongest bonds set the cubic forces' share, which says little of a loosely held atom.", "The carriers' medians are weighted by the heat that each mode carries, and that of the free path needn't be the product of the other two. These medians follow whichever modes still carry the heat, so more scattering can raise them.", "The carriers' speed along a direction is only its part that way, and the figures that name no direction are of the mean.", "Branches are counted from the lowest at each wavevector.", "The phonons' mesh has 1,089 wavevectors, and a listed mode's share of the heat is that of all its equivalent wavevectors together. The modes nearest Γ also stand for the longer waves that the mesh misses, so their shares, and those of the lowest frequencies, depend on the mesh.", "Tunnelling between branches is in the conductivity, and is left out of the shares of the heat and of the medians.", "Wavevectors q are in the reciprocal axes of the conventional cell.", "The remaining notes are on the crystal's structure and ground state.", "In our tests on compounds of Rh, Ir, Pd, Pt or Au with oxygen or a halogen, the gap in r²SCAN was typically 30 to 50% narrower than HSE06's, which may itself be too wide."], "structure": {"cell": {"a": 4.998, "c": 5.026}, "sites": [["Ca", "1a", 0, 0, 0], ["Pd", "1d", "1/3", "2/3", 0.5], ["Se", "1f", "2/3", "1/3", 0.5], ["O", "6l", 0.3812, 0.0272, 0.7058]], "relaxed_in": "r²SCAN", "starting_structure": "a calculated one from the Alexandria database"}, "values": {"conductivity_W_per_m_K": 7.2, "conductivity_by_axis_W_per_m_K": {"a": 9.3, "b": 9.3, "c": 3.0}, "isotopically_pure_conductivity_W_per_m_K": 7.3, "conductivity_in_100_nm_grains_W_per_m_K": 5.5, "conductivity_by_axis_within_one_100_nm_grain_W_per_m_K": {"a": 7.1, "b": 7.1, "c": 2.3}, "frequency_below_which_heat_is_carried_in_100_nm_grains_cm-1": {"50%": 107, "90%": 251}, "percent_of_heat_by_the_lowest_three_branches_in_100_nm_grains": 79, "lattice_thermal_diffusivity_mm2_per_s": 2.3, "isochoric_heat_capacity_MJ_per_m3_K": 3.12, "heat_carriers": {"median_free_path_nm": 17, "median_speed_km_per_s": 3.4, "median_lifetime_ps": 5.3, "percent_of_heat_capacity_that_carries_half_the_heat": 1.8}, "heat_carriers_along_the_best_direction": {"median_speed_km_per_s": 2.9, "median_lifetime_ps": 5.2, "percent_of_heat_capacity_that_carries_half_the_heat": 1.1}, "heat_carriers_along_the_worst_direction": {"median_speed_km_per_s": 1.9, "median_lifetime_ps": 6.5, "percent_of_heat_capacity_that_carries_half_the_heat": 0.59}, "frequency_below_which_heat_is_carried_cm-1": {"50%": 98, "90%": 212}, "percent_of_heat_by_frequency_cm-1": {"0 to 50": 12, "50 to 100": 40, "100 to 150": 28, "150 to 200": 8, "200 to 250": 3, "250 to 300": 2, "300 to 350": 2, "over 350": 4}, "percent_of_heat_by_branch": {"1": 17, "2": 26, "3": 41, "4": 3, "5": 2, "6": 2, "7 to 27": 9}, "modes_that_carry_the_most_heat": [{"branch": 3, "at": "q = (1/11, 0, 0)", "equivalent_wavevectors": 6, "frequency_cm-1": 52, "speed_km_per_s": 7.3, "lifetime_ps": 32, "percent_of_heat": 8.9}, {"branch": 3, "at": "q = (1/11, 0, 1/9)", "equivalent_wavevectors": 12, "frequency_cm-1": 61, "speed_km_per_s": 6.3, "lifetime_ps": 8.3, "percent_of_heat": 3.2}, {"branch": 2, "at": "q = (1/11, 0, 1/9)", "equivalent_wavevectors": 12, "frequency_cm-1": 36, "speed_km_per_s": 3.4, "lifetime_ps": 20, "percent_of_heat": 2.3}, {"branch": 3, "at": "q = (1/11, 1/11, 0)", "equivalent_wavevectors": 6, "frequency_cm-1": 88, "speed_km_per_s": 7.0, "lifetime_ps": 12, "percent_of_heat": 2.3}, {"branch": 3, "at": "q = (2/11, 0, 1/9)", "equivalent_wavevectors": 12, "frequency_cm-1": 105, "speed_km_per_s": 6.5, "lifetime_ps": 6.5, "percent_of_heat": 2.0}, {"branch": 1, "at": "q = (1/11, 0, 1/9)", "equivalent_wavevectors": 12, "frequency_cm-1": 34, "speed_km_per_s": 3.4, "lifetime_ps": 16, "percent_of_heat": 1.9}, {"branch": 3, "at": "q = (2/11, 0, 0)", "equivalent_wavevectors": 6, "frequency_cm-1": 102, "speed_km_per_s": 7.0, "lifetime_ps": 9.6, "percent_of_heat": 1.8}, {"branch": 2, "at": "q = (1/11, 0, 0)", "equivalent_wavevectors": 6, "frequency_cm-1": 28, "speed_km_per_s": 3.9, "lifetime_ps": 21, "percent_of_heat": 1.7}], "heat_capacity_weighted_anharmonic_linewidth_percent_of_frequency": 1.5, "cubic_forces_at_classical_thermal_displacements_percent_of_harmonic": 18, "four_phonon_percent_of_heat_carrying_phonons_scattering": 8, "tunnelling_percent_of_conductivity": 4}, "ground_state": {"method": "r²SCAN", "program": "dft", "energy_above_hull_meV_per_atom": 60, "magnetic_order": "none"}, "notes_on_the_results": {"notes": ["The conductivity would be 9% higher without four-phonon scattering, and unchanged in the relaxation-time approximation.", "Our own correction for the longest sound waves, which phono3py's mesh samples poorly, gives 9% of the conductivity.", "The grains' walls are taken to scatter every phonon. The conductivity in grains includes 0.31 W/(m K) of tunnelling, which was calculated again with the walls' scattering added to the modes' widths. The values by axis within one grain include tunnelling.", "Tunnelling isn't calculated again for the mean values without four-phonon scattering and with one isotope of each element, but is held at 0.30 W/(m K).", "By the fitted force constants, the lowest optical mode at Γ is 193 cm⁻¹, moving the atoms mostly perpendicular to c, with 86% of its kinetic energy on Ca; and the lowest mode of the waves that double the cell, at A, is 73 cm⁻¹, moving the atoms mostly perpendicular to c, with 39% of its kinetic energy on Pd, 34% on O and 27% on Se. A mode can be low because its atoms are heavy, so these shares needn't show which atom is held most loosely.", "A separate calculation of its harmonic spectrum, by frozen waves, found no imaginary mode at its own wavevectors."]}, "run_times": {"this_property": ["Drawing of randomly displaced supercells: 2 s on 4 vCPUs (Intel Xeon).", "r²SCAN single point, 150 runs: from 7 s (27 atoms, 12 k-points) to 53 s (45 atoms, 9 k-points) on 4 vCPUs, summing to 65 min.", "r²SCAN single point, 12 runs (45 atoms, 12 k-points): 9 to 27 s each on 16 vCPUs, summing to 3.4 min.", "r²SCAN DFPT permittivity and Born charges with their ground state (9 atoms, 150 k-points, further k-points of its own for the field's response): 11 s on 16 vCPUs (Intel Xeon).", "phono3py and FourPhonon, phonon Boltzmann transport with three-phonon scattering and randomly sampled four-phonon processes, after a fit of force constants to given forces (9 atoms, 1,089 three-phonon q-points): 3.8 min on 16 vCPUs (Intel Xeon).", "Together these used 6.3 vCPU-hours."]}}